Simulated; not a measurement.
{"property": "core-level binding energies and their shifts (XPS)", "surface": "bare CoSi₂(111), ending in a Si–Co–Si trilayer", "species": "AlEt3 (triethylaluminium), after a reaction on the surface. It is split into C2H5Al (bonded to the surface's Co and Si) and 2 × C2H5 (bonded to the surface's Si). Within the adsorbate 2 Al–C bonds opened.", "structure_from": "r²SCAN+rVV10 in our DFT code relaxed it, after a search with a learned potential. That search was for the whole adsorbate and met this product on the way, so other products may lie lower, and the barrier to it wasn't calculated. In that functional it lies at -3.79 eV from the clean slab and the free adsorbate.", "series": ["Core levels of the products of the adsorption of compounds of Al on bare CoSi₂(111), ending in a Si–Co–Si trilayer, changing the ligands", "Core levels of the products of the adsorption of AlEt3 on bare silicides and aluminides, changing the compound"], "slab": "The slab was cut from the bulk crystal, with 3 Si–Co–Si trilayers. The lowest is held at the bulk's places. Here its cell has 54 Si, 27 Co, Al, 6 C and 15 H in all, on 1.10 nm², which makes 0.91 of the added species per nm².", "definition": "A binding energy is the energy that takes one electron out of that atom's core shell, with the other electrons relaxed and the nuclei held, as in the main line of an X-ray photoelectron spectrum (XPS). It counts from the Fermi level. For a shift from a gas, the clean face's work function is added. A shift is this line less the other, so that a positive one is a higher binding energy. Its initial-state part is the change in the depth of the shell's Kohn–Sham level without a hole, and its final-state part is the rest, which is negative where the hole is better screened. Satellites, multiplets and vibrations are left out.", "method": "Plane-wave PAW DFT in VASP 6.6.1, in r²SCAN, RPBE and PBEsol, all on that one structure, with a cutoff of 450 eV, real-space projectors, Gaussian smearing of 0.15 eV, a shifted 3×3 mesh, and the Coulomb kernel cut off across the vacuum. The PAW files are Si_GW, Co, Al_GW, C and H. Each energy is the difference of two self-consistent total energies, with and without the hole (ΔSCF). The hole is spherical and has no spin, and the rest of the core is frozen. The runs have no spin. The electron goes to the Fermi level. Our own classical correction, for a charge and its mirror image with the calculated dipole, takes out the repulsion of the hole's periodic images. Charges are Bader's, from critic2, and count the hole's own. They're only a rough guide to a shift, since a hole makes its atom's basin swell, and the border between two atoms of one element moves easily. So a species' gain of Bader electrons overstates what the hole draws from the slab, most of all where its atom is bonded to the surface. A bond here is a distance within about 0.4 Å of the sum of two covalent radii. For H that is 0.3 Å, so a line's fragment may be named without an H that bridges to the surface.", "scale": "The calculation gives only differences, so each functional is made to match one measured line of each element, which no shift depends on: Al 2p3/2 at 72.7 eV from the Fermi level in aluminium (as given by Preobrajenski et al., 2021); C 1s at 290.84 eV in CH4 gas (as given by Wang and Chong, 2025); Co 2p3/2 at 778.06 eV from the Fermi level in CoTe₂ (as given by Shelke et al., 2025); Si 2p3/2 at 107.1 eV in SiH4 gas (our estimate from the 107.3 eV that Ozaki et al., 2016 give for Si 2p, which we take for the doublet's centre).", "known_errors": "Our lab check was on faces of metals, clean and with atoms or small molecules. r²SCAN missed 19 measured shifts of the substrate's own top atoms by 0.07 eV on average, or 20% of their mean size (RPBE by 0.06 eV and PBEsol by 0.06 eV), and by 0.1 at most, and had the right sign in 15 of the 15 of 0.2 eV or more. It missed 34 binding energies by 0.20 eV on average, or 0.05% (RPBE by 0.26 eV and PBEsol by 0.27 eV), and by 0.7 at most. In a change of those from one species or surface to another it missed by 0.29 eV, or 23% of the changes' mean size. That met our own marks. It had no case like this one, with such a species on this sort of substrate, so these values' errors may be larger. The scale of Al and Co is set in a metallic crystal, and carries over to other materials less well. On such scales r²SCAN's binding energies of gases were off from measurements by -0.1 to +0.1 eV for Sn, -1.2 to -0.3 eV for Ti, -1.1 to -0.3 eV for Cr, +0.3 to +0.4 eV for Fe and +0.2 to +0.9 eV for Co (at most 0.3%), and no other element was tested. A distance between such a line and another element's has that error too, and shifts between like compounds should be surer. On the molecules by which we chose the PAW files, r²SCAN's shifts differed on average from those of all-electron PySCF, whose whole core relaxes, by 0.15 eV for Al (6%; 6 molecules; 0.09 eV in the final-state part alone), 0.05 eV for C (1%; 10 molecules; 0.03 eV in the final-state part alone), 0.04 eV for Co (5%; 2 molecules; 0.17 eV in the final-state part alone) and 0.18 eV for Si (7%; 6 molecules; 0.11 eV in the final-state part alone). In tests on Al, Cu or Ru, a line moved by 0.02 eV on average and 0.07 at most with the holes twice as far apart, at the same coverage (6 holes, in PBEsol); by 0.01 eV on average and 0.02 at most with a finer k-mesh (6 holes, in PBEsol); by 0.04 eV on average and 0.14 at most with a cutoff of 600 eV and exact projectors (6 holes, in r²SCAN). At the top of a tall species the holes' distance moved one by 0.11 eV. No thicker slab of a metal was tested. No shift of a surface species from a free molecule was checked against measurements, and such a one also has the error of the face's vacuum level. The lines are for this coverage, and include the field of the species in the other cells. In three PBEsol tests outside metals, a quarter of the coverage moved a line by 0.14 to 0.37 eV, or 14 to 27% of the species' change to the vacuum level. A line also depends on its structure: bonds 0.02 Å shorter moved one molecule's Hf 4f by 0.22 eV.", "substrate": {"about": "Its own lines are of a hole in a supercell of 81 atoms of the bulk crystal, at the slab's calculated lattice. The scales' crystals have lattices of their own, so even a pure metal's line can differ a little from the one that sets its scale.", "binding_energy_eV": {"Co 2p3/2": {"r²SCAN": 778.54, "RPBE": 778.61, "PBEsol": 778.59}, "Si 2p3/2": {"r²SCAN": 99.39, "RPBE": 99.5, "PBEsol": 99.58}}, "clean_face's_work_function_eV": {"r²SCAN": 5.29, "RPBE": 5.06, "PBEsol": 5.2}, "work_function_with_the_species_in_r²SCAN_eV": 4.59}, "lines": [{"line": "Al 2p3/2", "atom": "Al1", "which_is": "Al in C2H5Al, bonded to C, and to 3 Si and 3 Co of the surface", "atoms_like_it_with_itself": 1, "bond_lengths_ang": {"C": [1.97], "surface Si": [2.54, 2.54, 2.55], "surface Co": [2.72, 2.72, 2.73]}, "height_over_the_clean_face's_outermost_heavy_atom_ang": 1.2, "binding_energy_eV": {"r²SCAN": 72.51, "RPBE": 72.57, "PBEsol": 72.58}, "shifts": [{"from": "free AlEt3's Al bonded to 3 C", "eV": {"r²SCAN": -1.11, "RPBE": -1.22, "PBEsol": -1.1}, "initial-state_part_in_r²SCAN_eV": 1.91, "final-state_part_in_r²SCAN_eV": -3.02}], "in_r²SCAN": {"bader_charge_without_and_with_the_hole_e": [2.05, 0.83], "species'_gain_of_bader_electrons_with_the_hole": 2.05, "correction_for_the_hole's_images_already_included_eV": -0.01}}, {"line": "C 1s", "atom": "C2", "which_is": "C in C2H5, bonded to 2 H and C, and to Si of the surface", "atoms_like_it_with_itself": 2, "bond_lengths_ang": {"H": [1.09, 1.1], "C": [1.52], "surface Si": [1.92]}, "height_over_the_clean_face's_outermost_heavy_atom_ang": 1.9, "binding_energy_eV": {"r²SCAN": 283.37, "RPBE": 283.46, "PBEsol": 283.52}, "shifts": [{"from": "free AlEt3's C bonded to 2 H, C and Al", "eV": {"r²SCAN": -0.7, "RPBE": -0.82, "PBEsol": -0.76}, "initial-state_part_in_r²SCAN_eV": 1.75, "final-state_part_in_r²SCAN_eV": -2.45}], "in_r²SCAN": {"bader_charge_without_and_with_the_hole_e": [-0.66, -1.34], "species'_gain_of_bader_electrons_with_the_hole": 0.49, "correction_for_the_hole's_images_already_included_eV": -0.03}}, {"line": "C 1s", "atom": "C3", "which_is": "C in C2H5Al, bonded to 2 H, C and Al", "atoms_like_it_with_itself": 1, "bond_lengths_ang": {"H": [1.1, 1.1], "C": [1.53], "Al": [1.97]}, "height_over_the_clean_face's_outermost_heavy_atom_ang": 3.1, "binding_energy_eV": {"r²SCAN": 283.13, "RPBE": 283.28, "PBEsol": 283.36}, "shifts": [{"from": "free AlEt3's C bonded to 2 H, C and Al", "eV": {"r²SCAN": -0.94, "RPBE": -1.0, "PBEsol": -0.92}, "initial-state_part_in_r²SCAN_eV": 1.04, "final-state_part_in_r²SCAN_eV": -1.98}], "in_r²SCAN": {"bader_charge_without_and_with_the_hole_e": [-0.62, -1.31], "species'_gain_of_bader_electrons_with_the_hole": 0.54, "correction_for_the_hole's_images_already_included_eV": -0.13}}, {"line": "C 1s", "atom": "C4", "which_is": "C in C2H5, bonded to 3 H and C", "atoms_like_it_with_itself": 2, "bond_lengths_ang": {"H": [1.09, 1.09, 1.09], "C": [1.52]}, "height_over_the_clean_face's_outermost_heavy_atom_ang": 2.7, "binding_energy_eV": {"r²SCAN": 284.14, "RPBE": 284.22, "PBEsol": 284.2}, "shifts": [{"from": "free AlEt3's C bonded to 3 H and C", "eV": {"r²SCAN": -0.91, "RPBE": -1.02, "PBEsol": -0.97}, "initial-state_part_in_r²SCAN_eV": 1.05, "final-state_part_in_r²SCAN_eV": -1.96}], "in_r²SCAN": {"bader_charge_without_and_with_the_hole_e": [0.0, -1.12], "species'_gain_of_bader_electrons_with_the_hole": 0.43, "correction_for_the_hole's_images_already_included_eV": -0.08}}, {"line": "C 1s", "atom": "C5", "which_is": "C in C2H5Al, bonded to 3 H and C", "atoms_like_it_with_itself": 1, "bond_lengths_ang": {"H": [1.09, 1.09, 1.09], "C": [1.53]}, "height_over_the_clean_face's_outermost_heavy_atom_ang": 3.7, "binding_energy_eV": {"r²SCAN": 284.28, "RPBE": 284.4, "PBEsol": 284.38}, "shifts": [{"from": "free AlEt3's C bonded to 3 H and C", "eV": {"r²SCAN": -0.78, "RPBE": -0.84, "PBEsol": -0.78}, "initial-state_part_in_r²SCAN_eV": 0.83, "final-state_part_in_r²SCAN_eV": -1.61}], "in_r²SCAN": {"bader_charge_without_and_with_the_hole_e": [0.0, -1.11], "species'_gain_of_bader_electrons_with_the_hole": 0.44, "correction_for_the_hole's_images_already_included_eV": -0.21}}, {"line": "Co 2p3/2", "atom": "Co6", "which_is": "surface Co bonded to 7 Si, and to Al of the species", "atoms_like_it_with_itself": 3, "bond_lengths_ang": {"Si": "2.26 to 2.36", "species Al": [2.72]}, "height_over_the_clean_face's_outermost_heavy_atom_ang": -0.6, "binding_energy_eV": {"r²SCAN": 778.22, "RPBE": 778.28, "PBEsol": 778.28}, "shifts": [{"from": "the substrate's own line", "eV": {"r²SCAN": -0.32, "RPBE": -0.32, "PBEsol": -0.31}, "initial-state_part_in_r²SCAN_eV": -0.19, "final-state_part_in_r²SCAN_eV": -0.13}], "in_r²SCAN": {"bader_charge_without_and_with_the_hole_e": [-1.13, -0.82], "range_of_the_like_atoms'_initial-state_shifts_from_this_one_eV": [-0.01, 0.13], "correction_for_the_hole's_images_already_included_eV": 0.0}}, {"line": "Si 2p3/2", "atom": "Si7", "which_is": "surface Si bonded to 3 Co and 3 Si, and to C of the species", "atoms_like_it_with_itself": 2, "bond_lengths_ang": {"Co": [2.33, 2.34, 2.36], "Si": [2.55, 2.58, 2.58], "species C": [1.92]}, "height_over_the_clean_face's_outermost_heavy_atom_ang": 0.0, "binding_energy_eV": {"r²SCAN": 99.04, "RPBE": 99.15, "PBEsol": 99.25}, "shifts": [{"from": "the substrate's own line", "eV": {"r²SCAN": -0.35, "RPBE": -0.34, "PBEsol": -0.33}, "initial-state_part_in_r²SCAN_eV": -0.35, "final-state_part_in_r²SCAN_eV": 0.0}], "in_r²SCAN": {"bader_charge_without_and_with_the_hole_e": [1.0, -0.07], "correction_for_the_hole's_images_already_included_eV": 0.0}}, {"line": "Si 2p3/2", "atom": "Si8", "which_is": "surface Si bonded to 3 Co and 2 Si, and to Al of the species", "atoms_like_it_with_itself": 3, "bond_lengths_ang": {"Co": [2.19, 2.26, 2.27], "Si": [2.54, 2.55], "species Al": [2.54]}, "height_over_the_clean_face's_outermost_heavy_atom_ang": 0.0, "binding_energy_eV": {"r²SCAN": 98.7, "RPBE": 98.82, "PBEsol": 98.95}, "shifts": [{"from": "the substrate's own line", "eV": {"r²SCAN": -0.69, "RPBE": -0.68, "PBEsol": -0.63}, "initial-state_part_in_r²SCAN_eV": -0.5, "final-state_part_in_r²SCAN_eV": -0.19}], "in_r²SCAN": {"bader_charge_without_and_with_the_hole_e": [0.12, -0.7], "correction_for_the_hole's_images_already_included_eV": 0.0}}], "agreement_of_the_functionals": {"shifts_whose_sign_they_agree_on": 8, "shifts_whose_sign_they_disagree_on": 0, "their_mean_span": "0.07 eV, or 10% of the shifts' mean size"}, "clean_face's_top_atoms'_binding_energies_in_r²SCAN_eV": ["Si bonded to 3 Co and 3 Si, 0.0 Å deep: 98.54", "Co bonded to 7 Si, 0.7 Å deep: 778.24", "Si bonded to 4 Co and 3 Si, 1.4 Å deep: 99.23", "Si bonded to 4 Co, 2.9 Å deep: 99.33"], "structure": {"about": "In Å, with z along the outward normal. The atoms with lines are numbered, and the rest of the species and the slab's nearest atoms follow.", "cell_ang": [[11.259, 0.0, 0.0], [-5.629, 9.75, 0.0], [0.0, 0.0, 23.0]], "atoms": ["Al1 0.00 0.00 0.00", "C2 -5.87 -5.54 0.72", "C3 -0.01 -0.06 1.97", "C4 -4.90 -2.05 1.55", "C5 0.26 -1.45 2.54", "Co6 0.00 2.02 -1.82", "Si7 -5.64 -5.46 -1.18", "Si8 1.97 1.13 -1.14", "C -3.60 -2.03 0.74", "H -5.52 -2.91 1.30", "H -4.69 -2.08 2.62", "H -5.50 -1.16 1.34", "H -2.93 -2.83 1.04", "H -3.07 -1.09 0.92", "C -4.61 -5.80 1.54", "H -4.10 -6.71 1.20", "H -3.90 -4.98 1.45", "H -4.85 -5.93 2.60", "H -6.61 -6.34 0.87", "H -6.36 -4.62 1.04", "H -0.50 -2.17 2.22", "H 1.23 -1.84 2.20", "H 0.27 -1.45 3.63", "H 0.74 0.66 2.33", "H -0.98 0.32 2.32", "Si -3.74 -2.16 -1.17", "Co 3.77 2.17 -1.82", "Si -1.96 1.12 -1.16", "Si 0.03 -0.03 -2.78", "Co 1.80 -1.05 -1.74", "Si -0.01 2.15 -4.13", "Si 1.84 3.20 -2.59", "Si -1.84 3.21 -2.58", "Co -3.75 -4.35 -1.98", "Co -7.55 -4.33 -1.94", "Si 3.71 0.00 -2.62", "Si -0.01 -2.28 -1.14", "Si -5.64 -3.26 -2.54", "Co -1.76 -1.03 -1.82", "Co -5.65 -1.08 -1.93", "Si 3.71 -2.16 -1.28", "Si 3.74 4.32 -1.25", "Si 5.62 1.08 -1.23"]}, "run_times": ["the ground state of a slab in VASP, in PBEsol and then RPBE and then r²SCAN (103 atoms): 1,892 s on 16 vCPUs (AMD EPYC).", "a core hole of a slab in VASP, in PBEsol and then RPBE and then r²SCAN, 8 runs (103 atoms): 1,387 to 1,863 s each on 16 vCPUs (AMD EPYC, Intel Xeon)."]}